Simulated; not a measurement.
{"formula": "MgRhZn2", "space_group": "I4/mmm", "property": "Bader charges", "method": {"name": "r²SCAN, with Bader's analysis of the density", "program": "our DFT code", "known_error": "In our tests on over 100 crystals, our DFT code's and VASP's mean charges of an element differed by 0.01 e in the median, and by about 0.3 e at most, in perchlorates, where our DFT code's match a calculation with all the electrons."}, "notes": ["A Bader charge is not an oxidation state: in a salt it's usually smaller, and in an alloy it also counts how the atoms share the space.", "Our own script averages the atoms' charges, and gives any maximum of the density on a bond between two like atoms of a non-metal or metalloid to those atoms.", "Electrons between the atoms, as in an electride, count as an atom's unless the density has a maximum there."], "caution": "The crystal's structure or ground state is in some doubt; see the notes after the results.", "values": {"mean_charges_e": {"Mg": 1.6, "Rh": -1.31, "Zn": -0.14}, "mean_basin_volumes_Å3": {"Mg": 5.2, "Rh": 21.9, "Zn": 15.0}}, "structure": {"cell": {"a": 3.748, "c": 8.119}, "sites": [["Mg", "2a", 0, 0, 0], ["Rh", "2b", 0, 0, 0.5], ["Zn", "4d", 0, 0.5, 0.25]], "relaxed_in": "r²SCAN", "starting_structure": "a calculated one from the Alexandria database"}, "ground_state": {"method": "r²SCAN", "program": "our DFT code", "energy_above_hull_meV_per_atom": 18, "magnetic_order": "none"}, "notes_on_the_results": {"notes": ["The remaining notes are on the crystal's structure and ground state.", "Learned potentials relaxed some other structures of this formula and put them higher, and DFT didn't calculate them, so one may still be lower."]}, "run_times": {"this_property": ["Our DFT code, r²SCAN single point with Bader charges (4 atoms, 3,888 k-points): 28 s on 4 vCPUs (AMD EPYC)."]}}